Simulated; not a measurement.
{"material": "amorphous Si₅₈La₃₀Ca₁₂ oxide", "nominal_atomic_percent": {"Ca": 4.4, "La": 10.99, "O": 63.37, "Si": 21.25}, "how_its_cells_were_made": "The learned potential PET-MAD-S 1.6 cooled 6 melts of about 100 atoms (starting temperature 3800 to 4000 K) at 84 to 88 K/ps, with its pressure corrected to DFT's, to 45% of their starting temperature, and then to 300 K in a few ps. VASP, in r²SCAN+rVV10 without spin, then relaxed each glass's atoms and volume at 0 K. Springs kept the hot anions from pairing. So fast a quench leaves more disorder than a real glass has, and the composition may really crystallise or unmix.", "cell": "Number 1 of 6. One cell's values scatter about the glass's.", "atoms_in_the_cell": {"Ca": 4, "La": 12, "O": 66, "Si": 22}, "structure": {"method": "A learned potential's quench, last relaxed in r²SCAN+rVV10 by our DFT code.", "cubic_cell_side_angstrom": 11.381, "positions_angstrom": {"Ca": [[4.96, 9.37, 0.5], [4.84, 4.64, 2.48], [7.3, 1.8, 3.7], [10.1, 1.19, 10.01]], "La": [[2.78, 8.71, 8.96], [3.73, 4.88, 10.19], [1.64, 5.46, 4.58], [0.17, 3.22, 7.44], [1.31, 6.82, 0.82], [9.4, 8.37, 11.13], [2.67, 10.63, 3.1], [7.62, 7.82, 2.98], [8.48, 7.86, 6.87], [2.54, 0.97, 9.64], [5.15, 10.96, 7.04], [10.38, 0.11, 2.65]], "O": [[7.88, 9.29, 4.93], [0.74, 5.42, 8.18], [10.39, 1.04, 7.74], [7.4, 9.27, 0.96], [9.6, 3.32, 8.98], [2.98, 8.68, 1.74], [6.11, 6.6, 7.98], [10.94, 3.9, 5.24], [8.93, 10.31, 7.11], [9.29, 10.95, 0.17], [2.23, 4.05, 6.33], [2.05, 4.38, 0.37], [0.51, 7.23, 3.14], [7.04, 2.57, 10.65], [6.67, 0.04, 11.16], [5.55, 2.4, 2.41], [5.48, 1.06, 8.97], [1.72, 8.02, 6.17], [2.79, 3.16, 8.7], [8.2, 6.49, 5.08], [10.99, 7.83, 7.77], [9.88, 4.83, 3.07], [0.56, 9.88, 3.81], [4.81, 11.17, 1.95], [6.08, 5.04, 5.69], [5.35, 7.84, 2.34], [9.07, 6.55, 1.27], [5.67, 4.63, 0.26], [0.39, 8.89, 0.19], [4.66, 4.42, 7.74], [8.23, 3.8, 4.81], [7.82, 7.96, 9.43], [4.08, 8.65, 6.91], [9.8, 8.95, 2.72], [3.17, 6.26, 2.63], [10.95, 6.8, 10.2], [3.52, 6.31, 5.57], [2.82, 6.84, 10.44], [4.63, 1.64, 11.36], [2.88, 3.83, 3.44], [0.77, 2.8, 2.1], [5.09, 8.43, 9.76], [1.53, 1.32, 6.92], [7.08, 0.39, 5.54], [1.83, 1.58, 4.28], [0.96, 11.21, 1.37], [3.37, 11.24, 5.34], [3.28, 10.79, 8.33], [3.57, 8.51, 4.23], [9.64, 2.19, 3.48], [8.25, 3.98, 1.14], [7.36, 4.29, 7.79], [0.51, 11.09, 10.07], [10.86, 4.62, 0.71], [3.91, 2.15, 6.34], [0.48, 2.43, 10.79], [3.05, 1.61, 1.99], [0.21, 10.14, 6.81], [10.61, 8.18, 5.24], [7.88, 5.02, 10.2], [9.77, 11.37, 5.2], [6.57, 9.12, 7.58], [7.94, 0.18, 2.29], [2.71, 10.19, 10.96], [9.46, 5.82, 8.19], [6.79, 5.44, 3.21]], "Si": [[3.4, 3.45, 7.22], [2.13, 2.53, 2.97], [0.25, 8.57, 6.45], [2.61, 1.22, 5.75], [4.64, 1.35, 1.63], [8.6, 4.53, 8.83], [10.34, 11.18, 6.79], [7.8, 10.85, 0.85], [5.99, 1.33, 10.43], [1.11, 10.33, 0.0], [9.77, 3.62, 4.17], [0.7, 3.49, 0.57], [7.35, 5.19, 4.68], [3.81, 7.73, 2.76], [7.15, 4.07, 11.31], [10.98, 6.38, 8.68], [6.06, 5.12, 7.3], [8.25, 10.7, 5.58], [6.32, 8.09, 8.81], [9.47, 5.02, 1.51], [11.08, 8.53, 3.62], [3.36, 7.87, 5.75]]}}, "density": {"method": "The volume that VASP's r²SCAN+rVV10 gave after the learned potential's quench.", "known_error": "It was 4% from the measured density (root mean square) in 45 oxide glasses and dense films.", "g_per_cm3": 3.94}, "thermal_conductivity": {"method": "Calculated by the harmonic theory of Allen and Feldman, in r²SCAN+rVV10 without spin, by our plane-wave PAW DFT code. That relaxed the cell's atoms again at its volume, to 0.003 eV/Å, and found its force constants by perturbation theory, at 500 eV and Γ. They were interpolated to 4×4×4 wavevectors, with the long-ranged forces of the Born charges. A mode's diffusivity sums its couplings to the others by the heat flux, and we gave that sum's delta function a Gaussian's standard deviation of 1.2 meV, which is four spacings of the lower half of the modes. The modes have Bose–Einstein statistics, and the structure is frozen at every temperature. Anharmonicity, the long free paths of sound waves, any electrons' heat and a film's interfaces are left out.", "known_error": "It usually reads low, and it failed its check on films. For about 55 bulk oxide glasses at room temperature, it gave a median 0.8 of the measured value, and 0.65 to 1.1 for eight in ten. About a quarter of those were measured as diffusivities, which we multiplied by our own heat capacities. For 19 oxide and nitride films the median was 0.8 too, but that range was 0.5 to 1.6, and it predicted the changes between one laboratory's films no better than assuming none. In–Zn and In–Ga–Zn oxides read 0.45 to 0.75, and no oxide of Hf or Zr could be checked. Other temperatures are nearly unchecked, and the cold values can be much lower still, as Si₃N₄'s was at 100 K.", "at_300_k_w_per_m_k": 0.646, "along_x_y_and_z_at_300_k_w_per_m_k": [0.66, 0.629, 0.649], "by_temperature_w_per_m_k": {"100 K": 0.356, "150 K": 0.473, "200 K": 0.55, "250 K": 0.605, "300 K": 0.646, "400 K": 0.701, "500 K": 0.735, "600 K": 0.757}}, "dielectric_response": {"method": "Perturbation theory in r²SCAN+rVV10 by our DFT code, on a shifted 2×2×2 mesh, with the ions' part from the harmonic modes at Γ. One soft mode can dominate that part in a cell.", "known_error": "These weren't themselves checked against measurements. In 356 oxide cells both constants were a median 2% above those of a method in VASP, whose static constant erred by about 25% against measured oxides. That one was 1.6 to 1.8 times too high for five of nine films with much La or Zr, and only 0.4 to 0.6 of the four highest measured constants, those of Nb₂O₅, SrTa₂O₆, LaLuO₃ and a bismuth borate.", "electronic_dielectric_constant": 2.97, "static_dielectric_constant": 9.52, "mean_born_charges_e": {"Ca": 2.43, "La": 3.95, "O": -1.93, "Si": 3.19}}, "run_times": ["r²SCAN+rVV10 relaxation, perturbation theory with a field and Allen–Feldman sums in our DFT code (104 atoms): 510 s on 16 vCPUs (AMD EPYC)."]}